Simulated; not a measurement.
{"formula": "YCu2Si2", "space_group": "I4/mmm", "property": "surface energy and work function", "of": {"face": "(1 0 3)", "termination": "Cu, with Si at 0.27 Å beneath it as cut"}, "method": {"name": "r²SCAN on a slab", "program": "dft", "known_error": "In our r²SCAN tests, work functions were 0.2 eV too low on average and up to 0.7 (37 faces of 16 crystals), and five elements' mean surface energies within 21% of measurement; compounds' are untested."}, "notes": ["The surface stress is rough: in our test on one face of a metal, it went from 0.8 to 1.9 N/m with the mesh and the thickness.", "The slab is bare and stoichiometric. A learned potential (PET-OMat) chose its cut and starting positions, from which r²SCAN relaxed it. A reconstruction may have been missed, and no other thickness was tried."], "values": {"surface_energy_J_per_m2": 1.42, "work_function_eV": 4.18, "tensile_surface_stress_averaged_over_directions_N_per_m": 0.5, "outer_atoms_move_out_from_slab_middle_A": {"Cu": -0.31}}, "structure": {"cell": {"a": 3.963, "c": 9.922}, "sites": [["Y", "2a", 0, 0, 0], ["Cu", "4d", 0, 0.5, 0.25], ["Si", "4e", 0, 0, 0.3816]], "relaxed_in": "r²SCAN", "starting_structure": "a calculated one from the Materials Project", "slab": {"atoms": 30, "thickness_A": 15.2, "surface_cell": {"a": 3.96, "b": 7.99, "gamma": 104.4}}}, "ground_state": {"method": "r²SCAN", "program": "dft", "energy_above_hull_meV_per_atom": 0, "magnetic_order": "none"}, "notes_on_the_results": {"notes": ["The cut breaks 19.6 Y–Cu (3.17 Å), 13.0 Y–Si (3.04 Å), 6.5 Cu–Cu (2.80 Å), 6.5 Cu–Si (2.37 Å) and 3.3 Si–Si (2.35 Å) bonds per nm², for the two new faces together."]}, "run_times": {"this_property": ["The learned potential PET-OMat, first guess at the structure, which DFT may not use (5 atoms): 13 s on 4 vCPUs (Intel Xeon).", "The learned potential PET-OMat, screening and relaxations of candidate slabs, 3 runs (at most 112 atoms): from 28 s (1 face) to 2.4 min (13 faces) on 16 vCPUs, summing to 3.3 min.", "r²SCAN relaxation in a fixed cell, 5 runs (cell with vacuum): from 15 s (15 atoms, 100 k-points, 4 steps) to 57 s (30 atoms, 50 k-points, 5 steps) on 16 vCPUs (AMD EPYC), summing to 3.3 min.", "r²SCAN single point, 6 runs: from 17 s (10 atoms, 1,372 k-points) to 57 s (40 atoms, 84 k-points, cell with vacuum) on 16 vCPUs (AMD EPYC), summing to 3.8 min.", "r²SCAN single point, 4 runs: from 13 s (5 atoms, 14×14×14 k-mesh) to 46 s (5 atoms, 3,528 k-points) on 4 vCPUs (AMD EPYC), summing to 2.4 min.", "Together these used 2.9 vCPU-hours.", "These runs were for 5 cuts of its faces together."]}}